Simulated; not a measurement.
{"formula": "Rb2ThO3", "space_group": "C2/m", "property": "effective masses", "method": {"name": "r²SCAN without spin–orbit coupling or phonons, as the bare bands' conductivity masses, averaged over each edge's carriers at 300 K", "program": "The DFT code and BoltzTraP2 26.3.1"}, "notes": ["A carrier's mass is the harmonic mean over directions.", "The distance to the next band is the least at one k-point, among the states within 0.1 eV of the edge.", "In reality an actinide's 5f bands are much changed by spin–orbit coupling and by correlation, which are left out, so the figures for any edge that is made of them are only a rough guide.", "Coordinates of k are in the reciprocal axes of the conventional cell.", "The remaining notes are on the crystal's structure and ground state.", "The gap in r²SCAN is typically 20 to 30% too narrow, by our tests.", "With spin–orbit coupling a gap in r²SCAN is usually too narrow, so it needn't be nearer the real one than the gap without."], "caution": "Some of these results are doubtful; see the notes after them.", "structure": {"cell": {"a": 6.529, "b": 11.261, "c": 6.974, "beta": 108.59}, "sites": [["Rb", "2a", 0, 0, 0], ["Rb", "2d", 0, 0.5, 0.5], ["Rb", "4g", 0, 0.3444, 0], ["Th", "4h", 0, 0.1672, 0.5], ["O", "4i", 0.1706, 0, 0.6866], ["O", "8j", 0.2368, 0.1977, 0.3104]], "relaxed_in": "r²SCAN", "starting_structure": "a calculated one from the Alexandria database"}, "values": {"electron_mass_mₑ": 0.5, "electron_masses_by_direction_mₑ": {"at 3° from a": 0.48, "at 3° from the normal to the ab plane": 0.51, "along b": 0.52}, "electron_density_of_states_mass_mₑ": 0.49, "effective_density_of_conduction_states_at_300_K_per_cm3": 8.6e+18, "conduction_bottom_at": "Γ", "distance_to_the_next_conduction_band_eV": 1.33, "hole_mass_mₑ": 3.9, "hole_masses_by_direction_mₑ": {"at 11° from the normal to the bc plane": 3.4, "along b": 3.4, "at 11° from c": 5.7}, "hole_density_of_states_mass_mₑ": 8.3, "effective_density_of_valence_states_at_300_K_per_cm3": 6e+20, "valence_top_at": "zone-boundary point k = (0.5, 0.5, −0.5)", "distance_to_the_next_valence_band_eV": 0.01}, "ground_state": {"method": "r²SCAN", "program": "dft", "energy_above_hull_meV_per_atom": 0, "magnetic_order": "none"}, "notes_on_the_results": {"on_the_method": {"known_error": "We have no test on bands as narrow as its holes', whose masses depend strongly on the functional, and whose real carriers often hop as small polarons."}}, "run_times": {"this_property": ["r²SCAN single point with band energies, 5 runs (12 atoms, 36 k-points): from 7 s (bands at 290 k-points) to 18 s (bands at 320 k-points) on 16 vCPUs, summing to 64 s.", "BoltzTraP2, band interpolation and Boltzmann transport (12 atoms, 7 bands, 586 irreducible k-points): 8 s on 4 vCPUs (Intel Xeon).", "Together these used 18 vCPU-minutes."]}}